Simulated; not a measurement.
{"formula": "Mg3Pd2Au2", "space_group": "C2/m", "property": "Bader charges", "method": {"name": "r²SCAN, with Bader's analysis of the density", "program": "our DFT code", "known_error": "In our tests on over 100 crystals, our DFT code's and VASP's mean charges of an element differed by 0.01 e in the median, and by about 0.3 e at most, in perchlorates, where our DFT code's match a calculation with all the electrons."}, "notes": ["A Bader charge is not an oxidation state: in a salt it's usually smaller, and in an alloy it also counts how the atoms share the space.", "Our own script averages the atoms' charges, and gives any maximum of the density on a bond between two like atoms of a non-metal or metalloid to those atoms.", "Electrons between the atoms, as in an electride, count as an atom's unless the density has a maximum there.", "The values leave out spin–orbit coupling."], "values": {"mean_charges_e": {"Mg": 1.59, "Pd": -1.03, "Au": -1.36}, "mean_basin_volumes_Å3": {"Mg": 5.7, "Pd": 22.8, "Au": 26.6}}, "structure": {"cell": {"a": 8.644, "b": 4.133, "c": 6.635, "beta": 102.33}, "sites": [["Mg", "2a", 0, 0, 0], ["Mg", "4i", 0.4141, 0, 0.2951], ["Pd", "4i", 0.1343, 0, 0.416], ["Au", "4i", 0.2927, 0, 0.8541]], "relaxed_in": "r²SCAN", "starting_structure": "a calculated one from the Alexandria database"}, "ground_state": {"method": "r²SCAN", "program": "our DFT code", "energy_above_hull_meV_per_atom": 64, "magnetic_order": "none"}, "run_times": {"this_property": ["Our DFT code, r²SCAN single point with Bader charges (7 atoms, 784 k-points): 14 s on 16 vCPUs (Intel Xeon)."]}}